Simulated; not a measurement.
{"material": "amorphous SiO₂/largely crystalline HfO₂ with an oxide layer of Ag, at 10.9×10¹⁴ cations/cm²", "family": "thinner and thicker dipole layers between amorphous silica and largely crystalline hafnia", "design": {"dopant": "Ag", "codopant": null, "share": 50, "cations": 12}, "added_cations_1e14_per_cm2": {"Ag": 10.88}, "method": "Learned potentials made this structure. NEP89 quenched the two films, and PET-MAD relaxed them, and then, with every mass set to 25 u, melted the middle of the stack at 5000 K, held it at 3200 K for 4.5 ps, cooled it to 1400 K in 9 ps and then to 100 K, and relaxed it. r²SCAN at 500 eV (PAW, Γ point, dipole correction) then relaxed it for up to 12 steps, towards 0.12 eV/Å. Atoms tagged 0 stayed where the potentials put them, and those tagged 2 moved as one body. The undoped stacks' and crystalline oxides' values were calculated beforehand in the DFT code, with the same PAW files. A threshold shift is the vacuum step of a blank, which is the same stack with a layer of HfO₂, less this stack's. The blank's layer has as many cations as this one. What HSE06 adds to the blank is taken from a blank with eight. No cell was tested for whether bonds still join the silica to the hafnia.", "check_against_measurements": "At this dose the method failed its check. With La, Al and Y, mean shifts from the blank were 0.37 V off, where predicting no shift gives 0.29, though the three came out in the measured order. From the stack with no layer, which wasn't the check's zero, they were 0.20 V off. The measured values were interpolated or scaled from other doses, and the other elements and quantities are unchecked at this one. No measured shift was compared for Ag.", "limits": "There is no silicon channel, gate metal or fixed charge, and the layer was put at the interface by hand. The potentials have no explicit long-range electrostatics. PET-MAD's energies favour large dipoles more than r²SCAN's do, so it probably exaggerates differences between layers. The slab's free faces can set its gap. The melt's height is fixed by an assumed volume for each oxide, which the added thickness mostly repeats.", "note": "This is one small glass. Its step scatters from glass to glass by 0.6 to 1.2 V, depending on the layer, so only the mean of many is a prediction. A state's shares are as the DFT code divides it among the atoms, and another division would give other shares.", "zero_of_the_shifts": "The blank only adds HfO₂ to HfO₂, which should shift nothing, yet its vacuum step lies 0.41 ± 0.05 V from that of the stack with no layer, for an unknown cause. So the zero of these shifts is unsure by about that much, and those from the blank were mostly more negative than the measured ones.", "threshold_shift_of_all_cells_V": {"mean": -1.134, "standard_error": 0.082, "cells": 111, "mean_from_the_stack_with_no_layer": -0.73}, "r2SCAN": {"vacuum_step_hafnia_less_silica_eV": -1.024, "slab_gap_eV": 1.924, "highest_filled_state_shares": {"O": 0.4, "Si": 0.01, "Hf": 0.02, "Ag": 0.57}, "lowest_empty_state_shares": {"O": 0.4, "Si": 0.04, "Hf": 0.03, "Ag": 0.53}, "threshold_shift_V": -0.073, "largest_force_left_eV_per_angstrom": 0.103, "dopants": {"Ag": {"effective_coordination_number": 3.01, "oxygen_bond_angstrom": 2.312, "share_of_its_oxygens_on_Si": 0.52, "share_of_its_oxygens_on_Hf": 0.71}}, "Si_O_Si_bridges": 39, "oxygens_on_one_Si": 18, "O_O_bonds": 0}, "structure_from_the_learned_potentials": {"cell_angstrom": [10.5, 10.5, 30.0], "elements": "O O Si O Si Si Si O O O O Si O O O O O O O Si O Si O Si O Si Si O O Si O Si O O O O O Si O O Si O Si Si O O Si O O O O Si Si O O O Si O Si O O O O O O O O Si O Si Si O O O O O Hf O O Hf Hf Hf O O Hf O O O O O Hf O O Hf Hf Hf Hf O O O O O Hf O Hf O O O Hf O O O O O O O Hf Hf Hf Hf Hf O Hf Hf O O O O O O Hf O O Hf O O O Hf O O Hf O O O Ag Ag Ag Ag Ag O Ag O Ag Ag Ag O Ag Ag O O O Ag", "tags": "101011100100100101101010100100100100001110111010000001001110011101100010112121111111211222211212121111211221211222221111112121111111211112211111111111111111111111", "positions_angstrom": [[3.483, 1.223, 10.194], [4.858, 1.587, 7.848], [5.036, 6.906, 9.714], [4.294, 5.002, 6.926], [9.604, 6.353, 11.469], [2.25, 0.576, 11.117], [5.277, 2.003, 14.324], [9.667, 4.363, 6.33], [8.791, 8.791, 8.474], [2.636, 4.98, 14.994], [9.619, 6.216, 7.994], [8.195, 3.984, 6.951], [4.447, 6.005, 10.909], [8.882, 0.385, 5.379], [7.023, 5.058, 6.595], [8.629, 5.334, 10.679], [2.601, 3.229, 6.115], [1.676, 9.621, 10.84], [9.155, 2.862, 10.872], [2.325, 1.642, 6.215], [1.446, 0.387, 15.738], [7.65, 1.052, 6.225], [2.704, 0.649, 12.709], [9.894, 7.629, 8.73], [4.453, 9.476, 11.957], [5.708, 5.776, 7.183], [1.197, 8.036, 6.454], [8.117, 3.899, 17.642], [0.794, 8.129, 8.052], [0.125, 5.529, 6.9], [5.908, 8.163, 10.217], [8.999, 10.402, 8.48], [2.305, 1.253, 7.818], [3.403, 4.085, 12.658], [0.942, 1.291, 5.473], [7.701, 0.554, 7.777], [5.988, 5.991, 8.771], [3.509, 1.893, 8.725], [6.584, 3.675, 10.542], [7.076, 10.047, 11.696], [2.779, 3.628, 14.103], [0.524, 9.231, 5.602], [5.957, 8.931, 11.642], [3.792, 10.063, 13.346], [9.968, 7.485, 10.34], [8.339, 3.732, 8.548], [9.598, 3.262, 17.207], [3.242, 3.494, 8.735], [4.696, 9.592, 7.291], [5.389, 7.23, 6.521], [7.774, 2.646, 6.172], [4.857, 0.524, 6.59], [4.173, 8.086, 7.199], [6.582, 5.338, 13.124], [3.883, 7.493, 8.693], [3.593, 0.827, 5.606], [8.144, 3.902, 10.143], [4.955, 0.405, 14.156], [7.256, 6.772, 13.479], [1.544, 5.079, 7.56], [6.196, 0.616, 5.692], [1.046, 1.697, 10.799], [1.36, 2.86, 14.026], [7.236, 7.145, 15.028], [0.556, 6.672, 5.834], [9.298, 0.437, 9.982], [0.527, 5.827, 12.005], [10.387, 0.167, 5.959], [2.803, 8.039, 6.338], [2.924, 4.26, 7.33], [9.927, 1.456, 11.092], [10.269, 0.291, 7.57], [2.986, 1.12, 19.974], [8.505, 1.085, 21.818], [6.12, 4.566, 22.797], [1.932, 9.466, 17.928], [1.846, 6.312, 23.774], [2.446, 3.533, 17.631], [9.602, 9.014, 17.738], [1.822, 6.322, 20.035], [5.216, 5.88, 19.184], [5.32, 4.404, 11.998], [3.891, 2.69, 14.85], [8.524, 7.912, 21.733], [9.531, 1.063, 23.552], [7.604, 0.99, 18.046], [0.672, 7.994, 20.215], [6.119, 1.065, 22.804], [8.317, 2.813, 23.898], [3.175, 8.064, 23.735], [7.008, 6.318, 22.179], [2.633, 6.295, 18.214], [6.967, 5.631, 20.125], [1.846, 9.809, 23.777], [4.115, 8.155, 21.922], [7.009, 2.814, 22.179], [3.693, 2.881, 18.92], [8.315, 6.308, 23.894], [8.964, 6.608, 18.946], [0.33, 4.994, 20.013], [3.243, 8.908, 14.298], [3.21, 8.084, 20.115], [9.532, 4.564, 23.539], [10.445, 4.582, 16.883], [6.528, 2.522, 17.391], [3.171, 1.061, 23.725], [0.094, 2.806, 22.836], [9.938, 2.62, 18.702], [7.009, 9.815, 22.182], [8.585, 4.67, 21.776], [2.616, 6.235, 21.934], [8.314, 9.809, 23.905], [0.093, 6.311, 22.838], [0.093, 9.809, 22.847], [6.118, 8.065, 22.806], [0.806, 4.559, 24.612], [4.128, 4.513, 21.991], [4.06, 1.078, 21.881], [0.553, 9.094, 16.39], [8.823, 4.706, 19.676], [1.761, 5.301, 16.739], [7.708, 2.86, 20.214], [9.531, 8.064, 23.548], [9.297, 8.439, 19.654], [3.173, 4.565, 23.724], [9.946, 9.789, 14.78], [2.689, 2.866, 21.964], [2.606, 9.859, 21.914], [5.702, 2.643, 12.921], [4.854, 1.586, 17.938], [0.182, 1.318, 14.589], [5.086, 9.856, 21.332], [0.805, 1.064, 24.621], [8.736, 1.131, 19.698], [9.58, 2.223, 15.984], [5.026, 6.381, 21.311], [3.521, 4.726, 20.023], [1.844, 2.81, 23.772], [0.804, 8.058, 24.619], [7.746, 9.792, 20.169], [1.856, 9.78, 19.872], [5.644, 7.393, 18.038], [10.44, 10.485, 19.912], [5.072, 2.788, 21.189], [1.173, 6.749, 13.886], [2.426, 7.53, 11.332], [8.21, 6.899, 16.896], [6.62, 9.405, 17.901], [0.356, 9.149, 12.687], [6.385, 2.216, 15.473], [1.052, 2.77, 20.338], [9.868, 1.04, 12.644], [5.123, 8.062, 15.183], [1.528, 3.978, 11.211], [3.38, 0.709, 16.604], [1.071, 7.202, 16.033], [8.139, 9.82, 13.589], [6.484, 1.416, 10.87], [6.23, 7.842, 12.804], [5.36, 4.098, 18.249], [8.724, 6.924, 12.73], [3.873, 8.535, 17.625]]}, "structure_after_r2SCAN": {"cell_angstrom": [10.5, 10.5, 30.0], "elements": "O O Si O Si Si Si O O O O Si O O O O O O O Si O Si O Si O Si Si O O Si O Si O O O O O Si O O Si O Si Si O O Si O O O O Si Si O O O Si O Si O O O O O O O O Si O Si Si O O O O O Hf O O Hf Hf Hf O O Hf O O O O O Hf O O Hf Hf Hf Hf O O O O O Hf O Hf O O O Hf O O O O O O O Hf Hf Hf Hf Hf O Hf Hf O O O O O O Hf O O Hf O O O Hf O O Hf O O O Ag Ag Ag Ag Ag O Ag O Ag Ag Ag O Ag Ag O O O Ag", "tags": "101011100100100101101010100100100100001110111010000001001110011101100010112121111111211222211212121111211221211222221111112121111111211112211111111111111111111111", "positions_angstrom": [[3.481, 1.221, 10.185], [4.858, 1.587, 7.848], [5.051, 6.929, 9.703], [4.294, 5.002, 6.926], [9.596, 6.355, 11.465], [2.217, 0.576, 11.061], [5.259, 2.0, 14.21], [9.667, 4.363, 6.33], [8.791, 8.791, 8.474], [2.684, 5.027, 14.902], [9.619, 6.216, 7.994], [8.195, 3.984, 6.951], [4.449, 6.049, 10.9], [8.882, 0.385, 5.379], [7.023, 5.058, 6.595], [8.609, 5.356, 10.662], [2.601, 3.229, 6.115], [1.655, 9.625, 10.736], [9.127, 2.878, 10.857], [2.325, 1.642, 6.215], [1.455, 0.468, 15.653], [7.65, 1.052, 6.225], [2.65, 0.627, 12.654], [9.894, 7.629, 8.73], [4.42, 9.458, 11.906], [5.708, 5.776, 7.183], [1.197, 8.036, 6.454], [8.132, 3.994, 17.511], [0.794, 8.129, 8.052], [0.125, 5.529, 6.9], [5.922, 8.197, 10.174], [8.999, 10.402, 8.48], [2.305, 1.253, 7.818], [3.388, 4.098, 12.565], [0.942, 1.291, 5.473], [7.701, 0.554, 7.777], [5.988, 5.991, 8.771], [3.509, 1.893, 8.725], [6.556, 3.702, 10.474], [7.023, 10.115, 11.669], [2.783, 3.664, 14.02], [0.524, 9.231, 5.602], [5.942, 8.96, 11.605], [3.748, 10.051, 13.287], [9.972, 7.489, 10.339], [8.339, 3.732, 8.548], [9.607, 3.356, 17.078], [3.242, 3.494, 8.735], [4.696, 9.592, 7.291], [5.389, 7.23, 6.521], [7.774, 2.646, 6.172], [4.857, 0.524, 6.59], [4.173, 8.086, 7.199], [6.567, 5.347, 13.06], [3.883, 7.493, 8.693], [3.593, 0.827, 5.606], [8.125, 3.924, 10.131], [4.916, 0.405, 14.075], [7.237, 6.779, 13.434], [1.544, 5.079, 7.56], [6.196, 0.616, 5.692], [1.026, 1.703, 10.735], [1.354, 2.92, 13.94], [7.188, 7.134, 14.982], [0.556, 6.672, 5.834], [9.276, 0.444, 9.975], [0.508, 5.805, 11.988], [10.387, 0.167, 5.959], [2.803, 8.039, 6.338], [2.924, 4.26, 7.33], [9.911, 1.482, 11.054], [10.269, 0.291, 7.57], [3.03, 1.217, 19.844], [8.532, 1.182, 21.686], [6.153, 4.673, 22.658], [1.937, 9.536, 17.827], [1.879, 6.419, 23.635], [2.465, 3.625, 17.535], [9.62, 9.121, 17.636], [1.865, 6.436, 19.905], [5.263, 5.966, 19.049], [5.308, 4.416, 11.937], [3.891, 2.71, 14.748], [8.557, 8.014, 21.6], [9.564, 1.17, 23.413], [7.609, 1.097, 17.916], [0.705, 8.102, 20.112], [6.152, 1.172, 22.666], [8.35, 2.92, 23.76], [3.208, 8.171, 23.597], [7.041, 6.425, 22.04], [2.658, 6.396, 18.079], [7.013, 5.733, 19.996], [1.879, 9.916, 23.639], [4.15, 8.26, 21.786], [7.042, 2.921, 22.041], [3.734, 2.985, 18.802], [8.348, 6.415, 23.756], [9.006, 6.716, 18.842], [0.368, 5.112, 19.877], [3.193, 8.888, 14.225], [3.249, 8.195, 19.977], [9.566, 4.671, 23.4], [10.466, 4.665, 16.762], [6.542, 2.617, 17.233], [3.204, 1.168, 23.586], [0.127, 2.912, 22.697], [9.956, 2.711, 18.565], [7.042, 9.922, 22.044], [8.628, 4.779, 21.633], [2.659, 6.344, 21.805], [8.347, 9.916, 23.766], [0.126, 6.418, 22.7], [0.126, 9.916, 22.708], [6.151, 8.172, 22.667], [0.839, 4.666, 24.473], [4.165, 4.624, 21.858], [4.099, 1.18, 21.748], [0.569, 9.16, 16.29], [8.86, 4.812, 19.54], [1.78, 5.384, 16.626], [7.74, 2.957, 20.091], [9.564, 8.171, 23.409], [9.336, 8.545, 19.542], [3.206, 4.672, 23.585], [9.951, 9.846, 14.692], [2.732, 2.97, 21.832], [2.646, 9.964, 21.783], [5.67, 2.625, 12.795], [4.874, 1.694, 17.793], [0.181, 1.378, 14.516], [5.124, 9.961, 21.196], [0.838, 1.171, 24.482], [8.754, 1.23, 19.558], [9.563, 2.312, 15.864], [5.067, 6.489, 21.172], [3.559, 4.842, 19.889], [1.878, 2.918, 23.633], [0.837, 8.165, 24.48], [7.769, 9.895, 20.04], [1.876, 9.895, 19.755], [5.68, 7.456, 17.896], [10.47, 10.602, 19.792], [5.106, 2.896, 21.05], [1.299, 6.836, 13.769], [2.442, 7.569, 11.227], [8.14, 6.955, 16.848], [6.63, 9.511, 17.706], [0.33, 9.177, 12.586], [6.396, 2.236, 15.325], [1.061, 2.879, 20.216], [9.868, 1.061, 12.595], [5.081, 8.058, 15.133], [1.468, 3.974, 11.181], [3.397, 0.752, 16.529], [1.075, 7.268, 15.928], [8.119, 9.886, 13.546], [6.395, 1.426, 10.718], [6.237, 7.862, 12.749], [5.404, 4.185, 18.124], [8.714, 6.94, 12.712], [3.894, 8.616, 17.528]]}, "run_times": ["melt and quench of 2 cells with the learned potential PET-MAD, 64 runs (162 atoms): 2,714 to 6,648 s each on 4 vCPUs (AMD EPYC, Intel Xeon).", "r²SCAN relaxation, 126 runs (162 atoms): 126 to 1,139 s each on 16 vCPUs (AMD EPYC, Intel Xeon).", "HSE06 single point, 3 runs (162 atoms): 479 to 527 s each on 16 vCPUs (AMD EPYC)."]}